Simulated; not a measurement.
{"formula": "YPt2Ga3", "space_group": "P6/mmm", "property": "orbital make-up of the electronic states", "method": {"name": "r²SCAN, with Löwdin's projections of the states", "program": "our DFT code", "known_error": "In our tests on 61 crystals, our DFT code and VASP agreed within 0.05 eV on a centre and 1 point on a share nine times in ten, but another choice of orbitals often changes a share by 10 to 60% of itself, and typically moves a centre by 0.1 eV, or by 0.3 for an early metal's d and 0.7 for a metal's p."}, "notes": ["Our DFT code projects the states on free atoms' orbitals, made orthogonal by Löwdin's method, and our own script averages over energy, so counts and shares are approximate.", "A shell's centre is the mean energy of the middle 80% of its filled states, over all its element's atoms, and its marks are the means around their 10% and 90% points. Its count includes its share of the bonds, so a formally empty shell has one too.", "Energies are from the Fermi level, and states are counted down to −12 eV, or −17 for Y 4d, Ga 4s and Ga 4p. A shell may have gaps between its marks, so its centre is a mean and needn't be a level. Weight in a distant band can pull a mark far out, and the centre too.", "Densities of states are of both spins, and are converged to about 5%, except beside narrow peaks and in dips. Those at the Fermi level are averaged over about 0.1 eV, so beside a steep edge they take in its tail.", "The rest of the states lies in shells that aren't named, such as most elements' outer s, or in no orbital, as between the atoms. Most metals' empty p shells aren't projected on, so their neighbours' counts and shares take in part of that weight.", "The d shell of Y is wide enough to take in part of the neighbours' states, so its weight in the filled states and at the Fermi level can be too high.", "These states are calculated without spin–orbit coupling, which would split Pt 5d."], "structure": {"cell": {"a": 5.341, "c": 4.231}, "sites": [["Y", "1a", 0, 0, 0], ["Pt", "2c", "1/3", "2/3", 0], ["Ga", "3g", 0.5, 0, 0.5]], "relaxed_in": "r²SCAN", "starting_structure": "a calculated one from the Alexandria database"}, "values": {"filled_shells": {"Y 4d": {"electrons_per_atom": 2.0, "centre_eV": -2.72, "lower_mark_eV": -7.1, "upper_mark_eV": -0.4}, "Pt 5d": {"electrons_per_atom": 9.0, "centre_eV": -3.86, "lower_mark_eV": -5.7, "upper_mark_eV": -1.8}, "Ga 4s": {"electrons_per_atom": 1.0, "centre_eV": -7.64, "lower_mark_eV": -10.7, "upper_mark_eV": -2.8}, "Ga 4p": {"electrons_per_atom": 2.3, "centre_eV": -4.19, "lower_mark_eV": -8.9, "upper_mark_eV": -0.7}}, "states_at_the_fermi_level_per_eV_per_atom": 0.33, "mean_states_per_eV_per_atom_in_ranges_from_the_fermi_level": {"−1.5 to 0 eV": 0.43, "−0.3 to 0 eV": 0.34, "0 to 0.3 eV": 0.32, "0 to 1.5 eV": 0.26}, "shares_at_the_fermi_level_percent": {"Ga 4p": 39, "Pt 5d": 27, "Y 4d": 23, "Ga 4s": 4, "the rest": 6}, "states_at_the_fermi_level_per_eV_per_atom_of_its_element": {"Y 4d": 0.46, "Pt 5d": 0.27, "Ga 4s": 0.029, "Ga 4p": 0.26}}, "ground_state": {"method": "r²SCAN", "program": "our DFT code", "energy_above_hull_meV_per_atom": 84, "magnetic_order": "none"}, "notes_on_the_results": {"notes": ["Within 1.5 eV of the Fermi level the density of states, per eV and atom and averaged over about 0.1 eV, is highest (0.52) at −0.50 eV. It stays above half of that from −2.58 to +0.58 eV, which reaches beyond those 1.5 eV. Within 1.5 eV of the Fermi level it is lowest (0.18) at +1.00 eV."]}, "run_times": {"this_property": ["Our DFT code, r²SCAN single point with density of states (6 atoms, 576 k-points, 3,136-point k-mesh for the density of states): 35 s on 4 vCPUs (Intel Xeon)."]}}